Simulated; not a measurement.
{"formula": "CrSb", "space_group": "P6_3/mmc", "property": "surface energy and work function", "of": {"face": "(1 0 -1 1)", "termination": "half a plane of Cr, with Sb at 1.26 Å beneath it as cut"}, "method": {"name": "r²SCAN on a slab", "program": "dft", "known_error": "In our r²SCAN tests on four faces of Fe and Ni, work functions were 0.25 to 1.0 eV too low, and Fe's mean surface energy matched measurement; other magnets' are untested."}, "notes": ["The slab was started in the crystal's magnetic order, and no other was tried at the face.", "The surface stress is rough: in our test on one face of a metal, it went from 0.8 to 1.9 N/m with the mesh and the thickness.", "The moments are sizes, for each element's outermost atoms, however deep those lie. Each is within a sphere whose radius is about 0.4 of its atom's shortest bond, so a change in that bond at the face changes the value by that alone.", "The cut leaves half of one plane on each side, and a face that ends in a whole plane can have very different values.", "The cut breaks 18.1 Cr–Sb (2.78 Å) and 3.6 Cr–Cr (2.77 Å) bonds per nm², for the two new faces together.", "The slab is bare and stoichiometric. A learned potential (PET-OMat) chose its cut and starting positions, from which r²SCAN relaxed it. A reconstruction may have been missed, and no other thickness was tried.", "The values leave out spin–orbit coupling.", "The remaining notes are on the crystal's structure and ground state.", "r²SCAN can give a metal moments that are too large, or that the real one lacks, and can choose the wrong order.", "r²SCAN's large moments on Cr made several metals' volumes over 5% too large in our tests."], "caution": "The crystal's structure or ground state is in some doubt; see the notes after the results.", "structure": {"cell": {"a": 4.171, "c": 5.541}, "sites": [["Cr", "2a", 0, 0, 0], ["Sb", "2c", "1/3", "2/3", 0.25]], "relaxed_in": "r²SCAN", "starting_structure": "a measured one from the Crystallography Open Database", "slab": {"atoms": 32, "thickness_A": 12.1, "surface_cell": {"a": 6.94, "b": 8.34, "gamma": 107.5}}}, "values": {"surface_energy_J_per_m2": 1.11, "work_function_eV": 4.14, "tensile_surface_stress_averaged_over_directions_N_per_m": 0.3, "outer_atoms_move_out_from_slab_middle_A": {"Cr": -0.26}, "moment_within_spheres_of_topmost_atoms_μB": {"Cr": 3.76}, "their_moment_within_spheres_in_the_crystal_μB": {"Cr": 3.24}}, "ground_state": {"method": "r²SCAN", "program": "dft", "energy_above_hull_meV_per_atom": 0, "magnetic_order": "antiferromagnetic"}, "notes_on_the_results": {"notes": ["Another cut of this face gives 1.15 J/m², as the mean of its two sides.", "The remaining notes are on the crystal's structure and ground state.", "Its volume ends 5% larger than in the measured structure from which it began, which is beyond the usual error."]}, "run_times": {"this_property": ["The learned potential PET-OMat, first guess at the structure, which DFT may not use (4 atoms): 7 s on 4 vCPUs (Intel Xeon).", "The learned potential PET-OMat, screening and relaxations of candidate slabs, 3 runs (at most 96 atoms): from 29 s (1 face) to 70 s (13 faces) on 16 vCPUs (Intel Xeon), summing to 2.1 min.", "r²SCAN relaxation in a fixed cell, 6 runs (spin-polarised, cell with vacuum): from 27 s (12 atoms, 81 k-points, 4 steps) to 2.5 min (32 atoms, 30 k-points, 5 steps) on 16 vCPUs (Intel Xeon), summing to 8.7 min.", "r²SCAN single point, 8 runs (spin-polarised): from 28 s (12 atoms, 169 k-points, cell with vacuum) to 2.8 min (24 atoms, 104 k-points, cell with vacuum) on 16 vCPUs (Intel Xeon), summing to 11 min.", "r²SCAN single point, 3 runs (4 atoms, spin-polarised): from 23 s (2,028 k-points) to 2.2 min (2,340 k-points) on 4 vCPUs (Intel Xeon), summing to 4.5 min.", "Together these used 6.3 vCPU-hours.", "These runs were for 6 cuts of its faces together."]}}